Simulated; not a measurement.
{"formula": "Sc6Co2Te", "space_group": "Immm", "property": "orbital make-up of the electronic states", "method": {"name": "r²SCAN, with Löwdin's projections of the states", "program": "our DFT code", "known_error": "In our tests on 61 crystals, our DFT code and VASP agreed within 0.05 eV on a centre and 1 point on a share nine times in ten, but another choice of orbitals often changes a share by 10 to 60% of itself, and typically moves a centre by 0.1 eV, or by 0.3 for an early metal's d and 0.7 for a metal's p."}, "notes": ["Our DFT code projects the states on free atoms' orbitals, made orthogonal by Löwdin's method, and our own script averages over energy, so counts and shares are approximate.", "A shell's centre is the mean energy of the middle 80% of its filled states, over all its element's atoms, and its marks are the means around their 10% and 90% points. Its count includes its share of the bonds, so a formally empty shell has one too.", "Energies are from the Fermi level, and states are counted down to −12 eV, or −17 for Sc 3d, Te 5s and Te 5p. A shell may have gaps between its marks, so its centre is a mean and needn't be a level. Weight in a distant band can pull a mark far out, and the centre too.", "Densities of states are of both spins, and are converged to about 5%, except beside narrow peaks and in dips. Those at the Fermi level are averaged over about 0.1 eV, so beside a steep edge they take in its tail.", "The rest of the states lies in shells that aren't named, such as most elements' outer s, or in no orbital, as between the atoms. Most metals' empty p shells aren't projected on, so their neighbours' counts and shares take in part of that weight.", "The d shell of Sc is wide enough to take in part of the neighbours' states, so its weight in the filled states and at the Fermi level can be too high.", "These states are calculated without spin–orbit coupling, which would split Te 5p.", "The remaining notes are on the crystal's structure and ground state.", "r²SCAN can give a metal moments that are too large, or that the real one lacks, and can choose the wrong order."], "structure": {"cell": {"a": 8.784, "b": 8.892, "c": 9.458}, "sites": [["Sc", "8l", 0, 0.2893, 0.2365], ["Sc", "8m", 0.1808, 0, 0.1745], ["Sc", "8n", 0.2857, 0.3152, 0], ["Co", "4g", 0, 0.1644, 0], ["Co", "4i", 0, 0, 0.3833], ["Te", "2b", 0, 0.5, 0.5], ["Te", "2d", 0.5, 0, 0.5]], "relaxed_in": "r²SCAN", "starting_structure": "a calculated one from the Alexandria database"}, "values": {"filled_shells": {"Sc 3d": {"electrons_per_atom": 1.9, "centre_eV": -1.55, "lower_mark_eV": -3.9, "upper_mark_eV": -0.3}, "Co 3d": {"electrons_per_atom": 8.0, "centre_eV": -1.99, "lower_mark_eV": -2.9, "upper_mark_eV": -1.0}, "Te 5s": {"electrons_per_atom": 1.7, "centre_eV": -13.16, "lower_mark_eV": -13.3, "upper_mark_eV": -10.9}, "Te 5p": {"electrons_per_atom": 4.5, "centre_eV": -5.08, "lower_mark_eV": -6.0, "upper_mark_eV": -3.0}}, "states_at_the_fermi_level_per_eV_per_atom": 0.68, "mean_states_per_eV_per_atom_in_ranges_from_the_fermi_level": {"−1.5 to 0 eV": 0.88, "−0.3 to 0 eV": 0.71, "0 to 0.3 eV": 0.85, "0 to 1.5 eV": 1.33}, "shares_at_the_fermi_level_percent": {"Sc 3d": 66, "Co 3d": 13, "Te 5p": 1, "the rest": 19}, "states_at_the_fermi_level_per_eV_per_atom_of_its_element": {"Sc 3d": 0.67, "Co 3d": 0.4, "Te 5s": 0.021, "Te 5p": 0.079}}, "ground_state": {"method": "r²SCAN", "program": "our DFT code", "energy_above_hull_meV_per_atom": 86, "magnetic_order": "antiferromagnetic"}, "notes_on_the_results": {"notes": ["Within 1.5 eV of the Fermi level the density of states, per eV and atom and averaged over about 0.1 eV, is highest (1.79) at +0.80 eV. Within 1.5 eV of the Fermi level it is lowest (0.66) at −0.05 eV."]}, "run_times": {"this_property": ["Our DFT code, r²SCAN single point with density of states (36 atoms, 75 k-points, 486-point k-mesh for the density of states, spin-polarised): 25 min on 16 vCPUs (Intel Xeon)."]}}